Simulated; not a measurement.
{"formula": "CuGe2P3", "space_group": "Cc", "property": "dielectric response", "method": {"name": "r²SCAN perturbation theory, at 0 K", "program": "dft", "known_error": "In our tests against measurements, in r²SCAN, electronic permittivities over 5, in transition metals' compounds, were typically 16% too high (12 crystals), and static ones under 20 in those compounds were 13% off (10, mostly measured at room temperature)."}, "notes": ["Our six compounds of Cu had electronic permittivities 15 to 38% too high.", "The indices and the reflectance, at normal incidence, hold well below the gap and above the vibrations, and the polarisability is by Clausius and Mossotti's relation. A single permittivity is a mean over directions, and the single index and the reflectance follow from the mean electronic permittivity. The principal indices are listed lowest first, and the birefringence is their spread.", "Tensors have x along a and y in the plane of a and b, and a Born tensor is that of the atom at its site's listed position, with a row for each direction of the field. An element's sites are numbered in the structure's order.", "The listed frequencies are harmonic, at Γ and transverse, with each degenerate set given once. Stability away from Γ wasn't calculated.", "The static permittivity is for a cell that keeps its shape, so it leaves out any part from a piezoelectric strain."], "caution": "Some of these results are doubtful; see the notes after them.", "values": {"static_permittivity": 17.2, "electronic_permittivity": 15.9, "ionic_permittivity": 1.33, "refractive_index": 3.99, "principal_refractive_indices": [3.893, 3.972, 4.095], "birefringence": 0.202, "reflectance_below_the_gap": 0.359, "electronic_polarisability_Å3_per_formula_unit": 22.8, "static_permittivity_tensor": [[16.6, 0, -0.7], [0, 17.0, 0], [-0.7, 0, 18.1]], "electronic_permittivity_tensor": [[15.4, 0, -0.6], [0, 15.8, 0], [-0.6, 0, 16.6]], "born_charges_e": [{"site": "Cu", "mean": -0.19, "tensor": [[-0.38, -0.04, -0.08], [-0.03, -0.2, -0.18], [-0.1, 0.32, 0.02]]}, {"site": "Ge1", "mean": 2.06, "tensor": [[1.91, -0.11, 0], [0.18, 2.1, 0.21], [0.11, 0.05, 2.17]]}, {"site": "Ge2", "mean": 2.08, "tensor": [[2.17, 0.33, -0.02], [-0.08, 2.05, 0.15], [-0.22, -0.11, 2.02]]}, {"site": "P1", "mean": -1.15, "tensor": [[-1.6, 0.15, -0.03], [0.27, -1.0, 0.07], [-0.01, 0.26, -0.87]]}, {"site": "P2", "mean": -1.34, "tensor": [[-1.54, 0.76, -0.26], [0.65, -1.04, -0.59], [-0.38, -0.68, -1.44]]}, {"site": "P3", "mean": -1.45, "tensor": [[-0.56, -0.03, 0.4], [-0.11, -1.9, -0.07], [0.6, 0.03, -1.9]]}], "infrared_active_frequencies_cm-1": [82, 84, 104, 111, 120, 125, 144, 145, 153, 154, 198, 201, 203, 205, 224, 325, 327, 329, 333, 336, 338, 343, 350, 352, 360, 361, 364, 370, 376, 381, 387, 393, 398], "permittivity_that_each_adds": [0.05, 0.0, 0.01, 0.07, 0.05, 0.0, 0.04, 0.02, 0.01, 0.0, 0.04, 0.0, 0.02, 0.0, 0.0, 0.0, 0.01, 0.01, 0.03, 0.04, 0.02, 0.0, 0.09, 0.14, 0.1, 0.0, 0.11, 0.09, 0.1, 0.02, 0.03, 0.08, 0.16], "other_optical_frequencies_cm-1": [], "highest_polar_longitudinal_frequency_cm-1": 405}, "structure": {"cell": {"a": 6.535, "b": 11.348, "c": 6.549, "beta": 109.2}, "sites": [["Cu", "4a", 0, 0.0843, 0], ["Ge", "4a", 0.0035, 0.2477, 0.4945], ["Ge", "4a", 0.4824, 0.0823, 0.493], ["P", "4a", 0.1103, 0.078, 0.3638], ["P", "4a", 0.1195, 0.2469, 0.8781], ["P", "4a", 0.1354, 0.4179, 0.3748]], "relaxed_in": "r²SCAN", "starting_structure": "a calculated one from the Alexandria database"}, "ground_state": {"method": "r²SCAN", "program": "dft", "energy_above_hull_meV_per_atom": 0, "magnetic_order": "none"}, "notes_on_the_results": {"notes": ["The k-mesh may be coarse for the vibrations. It wasn't refined further, since a small error in their forces would change the static permittivity by under 4%.", "The least direct gap is only 0.61 eV in r²SCAN, whose gaps are usually too narrow, so the electronic permittivity and the figures that grow with it may be too large. In our tests r²SCAN's ε∞ was 7% above measurement in GaAs, but 29% in Cu₂O, whose band edge has d states.", "Of the 1.33 that the ions add to the mean permittivity, 0.16 comes from the vibration at 398 cm⁻¹ (kinetic energy 77% P and 23% Ge), 0.14 from that at 352 cm⁻¹ (75% P and 21% Ge) and 0.11 from that at 364 cm⁻¹ (78% P and 20% Ge). The polar vibrations' mean frequency, weighted by what each adds and taken over inverse squares, is 243 cm⁻¹. That leaves out those under 111 cm⁻¹, which together add only 0.06.", "The lowest optical vibration's kinetic energy is 43% Ge, 30% Cu and 27% P, and the highest one's 77% P and 23% Ge.", "With so narrow a gap the electronic permittivity can be far off.", "The remaining notes are on the crystal's structure and ground state.", "In r²SCAN, a gap as narrow as this crystal's is often half the real one, or less."]}, "run_times": {"this_property": ["r²SCAN DFPT Γ-point phonons, permittivity and Born charges with their ground state (12 atoms, 192 k-points, 1,300-point k-mesh for the density and further k-points of its own for the field's response): 7.3 min on 16 vCPUs (AMD EPYC)."]}}